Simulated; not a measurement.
{"formula": "CsInTe2", "space_group": "C2/c", "property": "relaxed structure and ground state", "method": {"name": "PBEsol", "program": "dft", "in_general": "The crystal is relaxed with density functional theory in a plane-wave PAW code, using PBEsol, a GGA functional, with spin. DFT starts from a learned potential's guess (PET-MAD or PET-OMat) where that lies near the starting structure, and from the starting structure too where the guess goes far. A few collinear magnetic orders are tried wherever a moment survives, and the relaxation keeps the starting symmetry unless such an order lowers it. All this is at 0 K, for perfectly ordered crystals, without zero-point energy, spin–orbit coupling, a Hubbard U or long-range dispersion forces.", "caveats": ["Spin–orbit coupling, which is left out, may narrow this gap. In our tests on 257 tellurides, pooled over methods from PBE and r²SCAN to hybrids and G₀W₀, it took 0.2 eV off the gap in the median, and up to 0.6."]}, "values": {"volume_Å3_per_atom": 42.33, "density_g_per_cm3": 4.93, "formation_energy_eV_per_atom": -0.708, "band_gap_eV": 1.44, "least_direct_gap_eV": 1.44, "magnetic_order": "none"}, "structure": {"cell": {"a": 12.347, "b": 12.345, "c": 18.081, "beta": 100.59}, "sites": [["Cs", "8f", 0.0335, 0.1895, 0.3986], ["Cs", "8f", 0.2182, 0.4348, 0.1143], ["In", "8f", 0.0997, 0.1805, 0.6637], ["In", "8f", 0.1494, 0.4314, 0.8311], ["Te", "4e", 0, 0.4238, 0.25], ["Te", "4e", 0, 0.9625, 0.25], ["Te", "8f", 0.0611, 0.3, 0.9304], ["Te", "8f", 0.1954, 0.0484, 0.5675], ["Te", "8f", 0.2327, 0.1917, 0.2566]], "relaxed_in": "PBEsol", "starting_structure": "a measured one from the Crystallography Open Database", "before_relaxation": {"space_group": "C2/c", "cell": {"a": 12.355, "b": 12.362, "c": 18.105, "beta": 99.89}, "sites": [["Cs", "8f", 0.0361, 0.1874, 0.3966], ["Cs", "8f", 0.2154, 0.4372, 0.1108], ["In", "8f", 0.1031, 0.1877, 0.6654], ["In", "8f", 0.1458, 0.4369, 0.8336], ["Te", "4e", 0, 0.4222, 0.25], ["Te", "4e", 0, 0.9527, 0.25], ["Te", "8f", 0.0461, 0.3127, 0.9304], ["Te", "8f", 0.2049, 0.0614, 0.5698], ["Te", "8f", 0.235, 0.1878, 0.2507]]}}, "measured": ["Measured at an unlisted temperature: a = 12.355 Å, b = 12.362 Å, c = 18.105 Å and β = 99.89° (Lin et al., Inorganic Chemistry, 2013; COD 4336326). The relaxed volume is 0.6% smaller. In the measured cell, the relaxed fractional coordinates put every atom within 0.25 Å of its measured place."], "notes_on_the_results": {"notes": ["Relaxed CsInTe₂: space group C2/c, 32 atoms in the primitive cell, 42.33 Å³ per atom, 4.93 g/cm³", "Neighbours: Cs1 has 8 Te at 3.76 to 4.62 Å and 2 Cs at 4.32 and 4.43 Å. Cs2 has 8 Te (7 at 3.89 to 4.16 and 1 at 4.72 Å), 2 Cs at 4.32 and 4.43 Å and 2 In at 4.46 and 4.48 Å. In1 and In2 have 4 Te at 2.78 to 2.80 Å [InTe₄ tetrahedron, angles 100 to 116°]. Te1, Te2 and Te5 have 2 In at 2.78 to 2.79 Å (100 to 101° apart) and 4 Cs at 3.85 to 3.97 Å. Te3 has 2 In at 2.79 Å (104° apart) and 4 Cs (3 at 3.76 to 4.16 and 1 at 4.72 Å). Te4 has 2 In at 2.80 Å (102° apart) and 4 Cs at 3.76 to 4.62 Å.", "Formation energy: −0.708 eV per atom, from bcc Cs (space group Im-3m), tetragonal In (space group I4/mmm) and trigonal Te (space group P3_121).", "Magnetism: no moments survive from a start with parallel spins.", "Band gap (PBEsol): 1.44 eV, direct, at Γ. Spin–orbit coupling, which is left out, may narrow this gap. In our tests on 257 tellurides, pooled over methods from PBE and r²SCAN to hybrids and G₀W₀, it took 0.2 eV off the gap in the median, and up to 0.6."]}, "run_times": {"this_calculation": ["The learned potential PET-MAD, first guess at the structure, which DFT may not use (32 atoms): 13 s on 4 vCPUs (AMD EPYC).", "PBEsol single point (32 atoms, 9 k-points, spin-polarised): 20 s on 16 vCPUs (Intel Xeon).", "PBEsol relaxation, 2 runs (32 atoms): 52 s (30 k-points, 5 steps) and 86 s (9 k-points, 8 steps) on 16 vCPUs (Intel Xeon).", "PBEsol single point with band energies, 3 runs (32 atoms, 9 k-points): from 33 s (bands at 15 k-points) to 59 s (bands at 24 k-points) on 16 vCPUs, summing to 2.1 min.", "Together these used 77 vCPU-minutes."]}}